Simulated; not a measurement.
{"formula": "CuCoF4", "space_group": "Cmmm", "property": "band gap and magnetic moments under pressure", "method": {"name": "r²SCAN+U (U = 2.3 eV on Co), from cells of slightly less and more volume with the shape and atoms relaxed, at 0 K", "program": "dft", "known_error": "In our tests of r²SCAN on nine mostly stiff crystals without moments, the gap's dE/d ln V was on average 1.0 eV from the measured one and its dE/dP 7 meV per GPa, though a soft crystal's error per GPa can be many times that, and those tests say nothing of a magnet's slopes."}, "notes": ["The remaining notes are on the crystal's structure and ground state.", "r²SCAN+U can choose the wrong magnetic order, or give one to a crystal that really has none."], "caution": "Some of these results are doubtful; see the notes after them.", "values": {"gap_slope_with_pressure_meV_per_GPa": -1.7, "gap_slope_with_log_volume_eV": 0.21, "least_direct_gap_slope_with_log_volume_eV": 0.2, "log_moment_slope_with_log_volume": 0.07, "hydrostatic_bulk_modulus_GPa": 121}, "structure": {"cell": {"a": 6.597, "b": 6.375, "c": 3.243}, "sites": [["Cu", "2a", 0, 0, 0], ["Co", "2c", 0.5, 0, 0.5], ["F", "4h", 0.2002, 0, 0.5], ["F", "4i", 0, 0.2969, 0]], "relaxed_in": "r²SCAN+U (U = 2.3 eV on Co)", "starting_structure": "a calculated one from the Open Quantum Materials Database"}, "ground_state": {"method": "r²SCAN+U", "program": "dft", "energy_above_hull_meV_per_atom": 19, "band_gap_eV": 0.5, "magnetic_order": "ferrimagnetic"}, "notes_on_the_results": {"notes": ["With 2% less and more volume (steps of 0.02 in ln V), and the shape and atoms relaxed, in the same magnetic order, the pressure changes by +2.54 and −2.32 GPa, which is a bulk modulus of 121 GPa. Each 1% of volume changes a by 0.41%, b by 0.36% and c by 0.24%.", "The r²SCAN+U gap changes by −4 meV when squeezed and by +4 meV when stretched, so dE/d ln V is 0.21 eV and dE/dP is −1.7 meV per GPa.", "The gap stays direct, so the least direct gap has nearly the same slope.", "The integral of the spin density's size, which is 0.64 μB per atom, changes by −0.13% when squeezed and by +0.13% when stretched, so d ln m/d ln V is 0.07. The net moment doesn't change.", "A small strain leads to a lower energy, so the structure may be unstable, and these results are for it with its symmetry kept.", "A slope of under 1 eV in the volume is within the method's error, so even its sign is unsure.", "The remaining notes are on the crystal's structure and ground state.", "The crystal has moments on Cu, which has no U, and in our tests on such compounds the gap in r²SCAN+U was typically a third of HSE06's."]}, "run_times": {"this_property": ["r²SCAN+U relaxation in a fixed cell, 6 runs (6 atoms, 512 k-points, spin-polarised): from 8 s (1 step) to 12 s (3 steps) on 16 vCPUs (AMD EPYC), summing to 63 s.", "r²SCAN+U single point with band energies, 3 runs (6 atoms, 512 k-points, spin-polarised): from 17 s (bands at 85 k-points) to 17 s (bands at 76 k-points) on 4 vCPUs (AMD EPYC), summing to 51 s.", "Together these used 20 vCPU-minutes."]}}